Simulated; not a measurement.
{"formula": "TaVIr2Ge2", "space_group": "Pm", "property": "spin–orbit splittings at the band edges", "method": {"name": "r²SCAN with spin–orbit coupling", "program": "dft", "known_error": "In our tests on 11 semiconductors with no atom heavier than tellurium, r²SCAN's split-off energies were typically 5% under the measured ones (in Carrier and Wei, arXiv:cond-mat/0403409), while its gaps are usually too narrow, and its spin splittings have had only one test against measurement (Sakano et al., arXiv:1205.3005)."}, "notes": ["The bands, and so the gap, were made self-consistent with spin–orbit coupling, with no atom moved.", "Coordinates of k are in the reciprocal axes of the conventional cell.", "The remaining notes are on the crystal's structure and ground state.", "In an intermetallic compound, boride, carbide or silicide of a transition metal, the gap in r²SCAN can be too wide as well as too narrow."], "caution": "Some of these results are doubtful; see the notes after them.", "structure": {"cell": {"a": 8.334, "b": 4.172, "c": 12.498, "beta": 109.47}, "sites": [["Ta", "1a", 0, 0, 0], ["Ta", "1a", 0.2452, 0, 0.4964], ["Ta", "1a", 0.4964, 0, 0.999], ["Ta", "1b", 0.6228, 0.5, 0.7462], ["V", "1a", 0.7473, 0, 0.4948], ["V", "1b", 0.1193, 0.5, 0.7448], ["V", "1b", 0.3747, 0.5, 0.25], ["V", "1b", 0.8715, 0.5, 0.2489], ["Ir", "1a", 0.1813, 0, 0.8684], ["Ir", "1a", 0.4389, 0, 0.372], ["Ir", "1a", 0.6865, 0, 0.8736], ["Ir", "1a", 0.9288, 0, 0.3699], ["Ir", "1b", 0.0645, 0.5, 0.129], ["Ir", "1b", 0.3046, 0.5, 0.6234], ["Ir", "1b", 0.5606, 0.5, 0.1274], ["Ir", "1b", 0.8116, 0.5, 0.6178], ["Ge", "1a", 0.1246, 0, 0.2508], ["Ge", "1a", 0.3701, 0, 0.7476], ["Ge", "1a", 0.6217, 0, 0.2486], ["Ge", "1a", 0.8723, 0, 0.7425], ["Ge", "1b", 0.2465, 0.5, 0.9974], ["Ge", "1b", 0.499, 0.5, 0.4959], ["Ge", "1b", 0.7504, 0.5, 0.0027], ["Ge", "1b", 0.9927, 0.5, 0.4933]], "relaxed_in": "r²SCAN", "starting_structure": "a calculated one from the Open Quantum Materials Database"}, "values": {"r²SCAN_gap_without_the_coupling_eV": 0.6, "r²SCAN_gap_with_the_coupling_eV": 0.58, "valence_top_at": "zone-boundary point k = (0, 0.5, 0)", "conduction_bottom_at": "zone-boundary point k = (0, 0.5, 0.5)", "valence_spin_splitting_meV": 0, "valence_spin_splitting_coefficient_α_eV_Å": 0.08, "conduction_spin_splitting_meV": 0, "conduction_spin_splitting_coefficient_α_eV_Å": "under 0.05"}, "ground_state": {"method": "r²SCAN", "program": "dft", "energy_above_hull_meV_per_atom": 12, "magnetic_order": "none"}, "notes_on_the_results": {"notes": ["r²SCAN's gap with the coupling, 0.58 eV, is well under HSE06's with spin–orbit coupling, 1.20, which can make the spin splittings many times too large.", "Without the coupling, neither edge is a threefold level that lies clear of the other bands, so no split-off energy is given.", "Spins at the valence edge: the band's two branches lie within 1 meV of each other. Near the zone-boundary point k = (0, 0.5, 0) they part by 2αk, with a linear coefficient α of 0.08 eV Å along [0 1 0] and next to nothing across it. The spins mix Rashba's pattern with Dresselhaus's. Their component along any one axis makes up at most 74% of their squared length, with each direction of k weighted by its splitting squared. Rashba's pattern makes up 16% of the spins' squared length, with the same weights.", "Spins at the conduction edge: the band's two branches lie within 1 meV of each other. Near the zone-boundary point k = (0, 0.5, 0.5) they have no splitting that is linear in k, or one with a coefficient under 0.05 eV Å. The fit gives about 0.037, which is too small to be resolved here."]}, "run_times": {"this_property": ["r²SCAN+SOC single point with band energies (24 atoms, 48 k-points, with a search for the band edges over many further k-points): 3.5 min on 16 vCPUs (AMD EPYC)."]}}